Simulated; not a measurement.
{"formula": "La6Mg5Ga", "space_group": "Cmmm", "property": "surface energy and work function", "of": {"face": "(0 0 1)", "termination": "half a plane of Mg, with 3 La at 2.08 Å beneath it as cut"}, "method": {"name": "r²SCAN on a slab", "program": "dft", "known_error": "In our r²SCAN tests, work functions were 0.2 eV too low on average and up to 0.7 (37 faces of 16 crystals), and five elements' mean surface energies within 21% of measurement; compounds' are untested."}, "notes": ["The surface stress is rough: in our test on one face of a metal, it went from 0.8 to 1.9 N/m with the mesh and the thickness.", "The cut leaves half of one plane on each side, and a face that ends in a whole plane can have very different values.", "The cut breaks 26.0 La–Mg (3.37 to 3.52 Å) bonds per nm², for the two new faces together.", "The slab is bare and stoichiometric. A learned potential (PET-OMat) chose its cut and starting positions, from which r²SCAN relaxed it. A reconstruction may have been missed, and no other thickness was tried."], "structure": {"cell": {"a": 5.546, "b": 16.669, "c": 7.933}, "sites": [["La", "4k", 0, 0, 0.2667], ["La", "8n", 0, 0.3397, 0.259], ["Mg", "2b", 0.5, 0, 0], ["Mg", "4i", 0, 0.1687, 0], ["Mg", "4j", 0, 0.1742, 0.5], ["Ga", "2c", 0.5, 0, 0.5]], "relaxed_in": "r²SCAN", "starting_structure": "a calculated one from the Alexandria database", "slab": {"atoms": 48, "thickness_A": 15.9, "surface_cell": {"a": 5.55, "b": 16.67, "gamma": 90.0}}}, "values": {"surface_energy_J_per_m2": 0.88, "work_function_eV": 3.13, "tensile_surface_stress_averaged_over_directions_N_per_m": 0.9, "outer_atoms_move_out_from_slab_middle_A": {"Mg": {"least": -0.1, "greatest": 0.2}}}, "ground_state": {"method": "r²SCAN", "program": "dft", "energy_above_hull_meV_per_atom": 19, "magnetic_order": "none"}, "notes_on_the_results": {"notes": ["Another cut of this face gives 0.86 J/m², as the mean of its two sides."]}, "run_times": {"this_property": ["The learned potential PET-OMat, first guess at the structure, which DFT may not use (12 atoms): 7 s on 4 vCPUs (Intel Xeon).", "The learned potential PET-OMat, screening and relaxations of candidate slabs, 4 runs (at most 112 atoms): from 24 s (1 face) to 2.1 min (14 faces) on 16 vCPUs, summing to 4.6 min.", "r²SCAN relaxation in a fixed cell, 4 runs (cell with vacuum): from 69 s (48 atoms, 15 k-points, 4 steps) to 3.1 min (48 atoms, 21 k-points, 6 steps) on 16 vCPUs (Intel Xeon), summing to 7.3 min.", "r²SCAN single point, 8 runs: from 17 s (12 atoms, 900 k-points) to 4.5 min (48 atoms, 40 k-points, cell with vacuum) on 16 vCPUs, summing to 12 min.", "Together these used 6.4 vCPU-hours.", "These runs were for 4 cuts of its faces together."]}}